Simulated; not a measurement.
{"formula": "LuGa(BO3)2", "space_group": "R-3", "property": "Bader charges", "method": {"name": "r²SCAN, with Bader's analysis of the density", "program": "our DFT code", "known_error": "In our tests on over 100 crystals, our DFT code's and VASP's mean charges of an element differed by 0.01 e in the median, and by about 0.3 e at most, in perchlorates, where our DFT code's match a calculation with all the electrons."}, "notes": ["A Bader charge is not an oxidation state: in a salt it's usually smaller, and in an alloy it also counts how the atoms share the space.", "Our own script averages the atoms' charges, and gives any maximum of the density on a bond between two like atoms of a non-metal or metalloid to those atoms.", "The remaining notes are on the crystal's structure and ground state.", "The gap in r²SCAN is typically 20 to 30% too narrow, by our tests."], "structure": {"cell": {"a": 4.729, "c": 15.267}, "sites": [["Lu", "3a", 0, 0, 0], ["Ga", "3b", 0, 0, 0.5], ["B", "6c", 0, 0, 0.2407], ["O", "18f", 0.0256, 0.303, 0.2436]], "relaxed_in": "r²SCAN", "starting_structure": "a calculated one, made by putting other elements into a structure from the Materials Project or the Crystallography Open Database and relaxing it with the learned potential PET-OMat"}, "values": {"mean_charges_e": {"Lu": 2.3, "Ga": 2.08, "B": 2.42, "O": -1.54}, "mean_basin_volumes_Å3": {"Lu": 11.8, "Ga": 6.9, "B": 1.5, "O": 12.8}}, "ground_state": {"method": "r²SCAN", "program": "our DFT code", "energy_above_hull_meV_per_atom": 4, "magnetic_order": "none"}, "run_times": {"this_property": ["Our DFT code, r²SCAN single point with Bader charges (10 atoms, 432 k-points): 16 s on 4 vCPUs (Intel Xeon)."]}}